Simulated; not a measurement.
{"title": "Later ligand exchange, on hydroxylated bixbyite In₂O₃(111), with 3.4 bridging OH per nm²: first ZnEt₂ binds at O–H and loses Et as C₂H₆; and in this step the grafted group loses Et as C₂H₆ to another O–H", "sort": "later ligand exchange", "process": "Steps of this sort occur in a precursor's half-cycle of atomic layer deposition. These molecules and this surface are one of many combinations that were calculated for comparison, and need not be a working process.", "equation": "O–H* + O–ZnEt* → (O)₂Zn* + C₂H₆", "notation": "A star marks what is bound to the surface. The atoms before a grafted atom count the surface's hydrogens that its ligands have taken, and it may be bonded to more. Et is ethyl.", "surface": "hydroxylated bixbyite In₂O₃(111), with 3.4 bridging OH per nm², carrying the product of O–H* + ZnEt₂ → O–ZnEt* + C₂H₆. Its Zn atom is bonded to one O and one OH of the face's own", "molecules": ["ZnEt₂, diethylzinc (DEZ)", "C₂H₆, ethane"], "series": [{"series": "on several surfaces: first ZnEt₂ binds at X–H and loses Et as C₂H₆; and in this step the grafted group loses Et as C₂H₆ to another X–H", "what_changes": "the surface", "here": "hydroxylated bixbyite In₂O₃(111), with 3.4 bridging OH per nm²"}, {"series": "on hydroxylated bixbyite In₂O₃(111), with 3.4 bridging OH per nm²: ZnEt₂ loses one Et after another, the first as it arrives from the gas", "what_changes": "the number of ligands already lost", "here": 1}], "method": {"slab": "The slab was cut from the bulk crystal, with 3 trilayers, of which the lowest is held. Water was split on it, at places that were sought with the learned potential PET-MAD and ranked in r²SCAN+rVV10. Its back has the same ending, which is held too. The cell has r²SCAN+rVV10's own lattice constants. For this record DFT relaxed all but the 49 held atoms of the slab's 145 (In₄₈ZnC₂H₁₆O₇₈), in a periodic cell of 14.32 by 14.32 Å at 120° (1.78 nm²) that is 27.5 Å high.", "dft": "Plane-wave PAW DFT in our DFT code, with a cutoff of 540 eV (around which the plane waves fade out), the Γ point alone, Gaussian smearing of 0.01 eV and a dipole correction. Each gas is one molecule in a box, at the same cutoff. Structures were converged on r²SCAN+rVV10's own forces, to 0.03 eV/Å unless a doubt says otherwise, by our optimiser, in which a learned potential only chooses the next point. Each energy is then a single point with a search for lower electronic states, magnetic ones included. The values in HSE06-D3(BJ), rev-vdW-DF2, RPBE and ωB97M-V are such single points on r²SCAN+rVV10's structures, and not those methods' own minima or saddles. RPBE has no dispersion term, so can put a state that dispersion binds, as it does a large adsorbed molecule, far too high.", "search": "Paths were searched with the potential PET-MAD (PET-MAD-S 1.6, learned from r²SCAN without spin), with D3(BJ) added. From 8 choices of reacting atoms it relaxed 221 poses with the bonds half made, tried to climb from 32 of them to saddles, and drove the bonds from 20 other starts, and found 49 paths, repeats included. The choices were of these sorts: at an OH bonded to one In and one Zn, with that group's own hydrogen; at an OH bonded to three In, with that group's own hydrogen; at an OH bonded to three In, with the proton of a neighbour, an OH bonded to three In; at an O atom bonded to three In, with the proton of a neighbour, an OH bonded to three In. A second learned potential made 172 further searches for saddles. 8 of the lowest paths were then tried in DFT. The record gives one that runs downhill from the gas if there is one, and otherwise the lowest, preferring those without side reactions. Each saddle has a negative curvature in DFT, and was followed down on both sides. A lower path, or another reaction altogether, may exist.", "zero_point_terms": "They are harmonic, from the vibrations of 16 atoms at and around the reacting bonds, with all the others held. Each is for r²SCAN+rVV10's own states, and needn't suit a method whose value is between others.", "warnings": "The optimiser's points go through the program's interface for dynamics, which can warn of a trajectory's energy whenever the search jumps to an unrelated structure. A real change of electronic state at a given structure shows against its single point, and is then listed as a doubt."}, "known_errors": ["This sort of step missed our check against measurements. Against 4 measured apparent activation energies, of silanes with silica's OH and of water with Al–CH₃, with zero-point terms added, r²SCAN+rVV10 was off by 0.27 eV on average (31% of their mean size), and too low in 2. On the same structures the error was 0.26 eV (30%) in HSE06-D3(BJ), 0.28 eV (33%) in rev-vdW-DF2, 0.48 eV (56%) in RPBE. Of 5 differences over 0.3 eV between those cases, r²SCAN+rVV10 had the right sign in 3, and was off by 0.45 eV (55%) on average. One reference was measured in supercritical CO₂, and one is our slope through two measured rates. No barrier of a metal precursor, or on a nitride, was checked. As a rough test of energies, one molecule's ligand exchanges in r²SCAN+rVV10 released this share of a whole cycle's measured heat, which includes the film's condensation: 72% for Al₂O₃.", "In 97 random steps of this kind, searched with one potential, a second search with twice the tries found a path more than 0.1 eV lower, or one with no barrier, in 16, where barriers averaged 0.9 eV. Three slower ones hadn't ended, and neither search can find a mechanism that wasn't among its routes.", "On our structures, mostly of non-metals, VASP's single points repeated 133 of r²SCAN+rVV10's barriers to 0.008 eV on average (1% of their mean size), and 159 reaction energies to 0.012 eV (1%). A finer k-mesh moved such values by under 0.01 eV on average (under 1%), and by 0.17 eV at most.", "Energies are electronic ones, extrapolated to no smearing, with no zero-point, thermal or entropy terms and no spin–orbit coupling. They hold for this slab and coverage, and the slab's size wasn't varied for this case."], "doubts": ["Some of these results are doubtful; see the notes after them."], "reacting_bonds": {"site_and_mechanism": "at an OH bonded to three In, with that group's own hydrogen", "bonds_to_form": ["H133–C140", "Zn138–O127"], "bonds_to_break": ["O127–H133", "Zn138–C140"]}, "outcome": "One saddle was found on the path.", "values": [{"quantity": "barrier", "definition": "The energy of the saddle less that of the surface before the step. The path itself starts 0.07 eV above the latter, and no barrier between those two was calculated.", "eV": {"r²SCAN+rVV10": 1.54, "HSE06-D3(BJ)": 1.66, "rev-vdW-DF2": 1.52, "RPBE": 1.73, "ωB97M-V": 1.76}, "agreement": "The slab's 4 methods with dispersion span 0.24 eV, or 16% of r²SCAN+rVV10's value.", "zero_point_term_to_add_eV": {"r²SCAN+rVV10": -0.1}}, {"quantity": "reverse barrier", "definition": "The energy of the saddle less that of the path's end.", "eV": {"r²SCAN+rVV10": 0.56, "HSE06-D3(BJ)": 0.53, "rev-vdW-DF2": 0.49, "RPBE": 0.65, "ωB97M-V": 0.65}, "agreement": "The slab's 4 methods with dispersion span 0.16 eV, or 29% of r²SCAN+rVV10's value.", "zero_point_term_to_add_eV": {"r²SCAN+rVV10": -0.12}}, {"quantity": "reaction energy", "definition": "The energy of the products apart less that of the surface before the step. It's negative where the step releases energy. The surface after was relaxed from this path's end, and may not be in its lowest form.", "eV": {"r²SCAN+rVV10": 1.31, "HSE06-D3(BJ)": 1.44, "rev-vdW-DF2": 1.22, "RPBE": 0.93, "ωB97M-V": 1.41}, "agreement": "The slab's 4 methods with dispersion agree on the sign, and span 0.22 eV, or 17% of r²SCAN+rVV10's value. RPBE, without dispersion, has the same sign as r²SCAN+rVV10.", "zero_point_term_to_add_eV": {"r²SCAN+rVV10": -0.01}}, {"quantity": "reaction energy to the lowest product found", "definition": "The same equation's energy, to the lowest product of a separate search over sites and conformers, which a learned potential proposed and DFT relaxed. No path to that product was calculated. This case's series take this value. Its route or site, before it relaxed: at an OH bonded to three In, with that group's own hydrogen. In it O129 is bonded to Zn138, In116 and In108; Zn138 is bonded to O130, O129 and O128.", "eV": {"r²SCAN+rVV10": 1.24, "HSE06-D3(BJ)": 1.27, "rev-vdW-DF2": 1.04, "RPBE": 0.48, "ωB97M-V": 1.34}, "agreement": "The slab's 4 methods with dispersion agree on the sign, and span 0.30 eV, or 24% of r²SCAN+rVV10's value. RPBE, without dispersion, has the same sign as r²SCAN+rVV10."}, {"quantity": "reaction energy before anything leaves", "definition": "The energy of the path's end less that of the surface before the step.", "eV": {"r²SCAN+rVV10": 0.98, "HSE06-D3(BJ)": 1.13, "rev-vdW-DF2": 1.03, "RPBE": 1.08, "ωB97M-V": 1.11}, "agreement": "The slab's 4 methods with dispersion agree on the sign, and span 0.15 eV, or 15% of r²SCAN+rVV10's value. RPBE, without dispersion, has the same sign as r²SCAN+rVV10.", "zero_point_term_to_add_eV": {"r²SCAN+rVV10": 0.02}}, {"quantity": "desorption energy of what leaves", "definition": "The energy of the products apart less that of the path's end. It includes the surface's relaxation afterwards, and no barrier to it was searched for.", "eV": {"r²SCAN+rVV10": 0.33, "HSE06-D3(BJ)": 0.31, "rev-vdW-DF2": 0.19, "RPBE": -0.15, "ωB97M-V": 0.3}, "agreement": "The slab's 4 methods with dispersion agree on the sign, and span 0.14 eV, or 42% of r²SCAN+rVV10's value. RPBE, without dispersion, has the opposite sign to r²SCAN+rVV10.", "zero_point_term_to_add_eV": {"r²SCAN+rVV10": -0.03}}], "rate_constants": {"about": "log₁₀ of rates in s⁻¹ over one saddle at one site, by harmonic transition-state theory. Each takes its method's energies, and r²SCAN+rVV10's quantum vibrations of the atoms that the zero-point terms cover, with those under 50 cm⁻¹ raised to that. The spread is that of the methods with dispersion. It isn't the whole error, since tunnelling, other paths, anharmonic motion and the other atoms' entropy are left out. None is given where a barrier is too low for the theory, or from a molecule that the method binds by under 3kT. They haven't been checked against measurements, and aren't rates of growth or etching.", "tables": [{"of": "From the surface before the step over the saddle.", "rates": [{"celsius": 100, "log10_per_second": {"r²SCAN+rVV10": -7.1, "HSE06-D3(BJ)": -8.7, "rev-vdW-DF2": -6.8, "RPBE": -9.6, "ωB97M-V": -10.0}, "spread_in_decades": 3.2}, {"celsius": 200, "log10_per_second": {"r²SCAN+rVV10": -3.0, "HSE06-D3(BJ)": -4.3, "rev-vdW-DF2": -2.8, "RPBE": -4.9, "ωB97M-V": -5.3}, "spread_in_decades": 2.5}, {"celsius": 300, "log10_per_second": {"r²SCAN+rVV10": -0.3, "HSE06-D3(BJ)": -1.4, "rev-vdW-DF2": -0.1, "RPBE": -1.9, "ωB97M-V": -2.2}, "spread_in_decades": 2.1}, {"celsius": 400, "log10_per_second": {"r²SCAN+rVV10": 1.6, "HSE06-D3(BJ)": 0.7, "rev-vdW-DF2": 1.7, "RPBE": 0.2, "ωB97M-V": 0.0}, "spread_in_decades": 1.7}]}, {"of": "Backwards from the path's end over the saddle. The molecule can desorb instead, so this doesn't rank gases by how readily they react.", "rates": [{"celsius": 100, "log10_per_second": {"r²SCAN+rVV10": 5.8, "HSE06-D3(BJ)": 6.2, "rev-vdW-DF2": 6.9, "RPBE": null, "ωB97M-V": 4.7}, "spread_in_decades": 2.2}, {"celsius": 200, "log10_per_second": {"r²SCAN+rVV10": 7.1, "HSE06-D3(BJ)": 7.4, "rev-vdW-DF2": 7.9, "RPBE": null, "ωB97M-V": 6.2}, "spread_in_decades": 1.7}, {"celsius": 300, "log10_per_second": {"r²SCAN+rVV10": 7.9, "HSE06-D3(BJ)": 8.2, "rev-vdW-DF2": 8.6, "RPBE": null, "ωB97M-V": 7.2}, "spread_in_decades": 1.4}, {"celsius": 400, "log10_per_second": {"r²SCAN+rVV10": 8.5, "HSE06-D3(BJ)": 8.7, "rev-vdW-DF2": null, "RPBE": null, "ωB97M-V": 7.9}}]}]}, "notes": ["Zn138–C140 parted between intermediate 1 and the path's end, along a rough scan that rose by 0.01 eV at most and stayed below the highest saddle.", "Where two minima follow each other on the path, the saddle between them wasn't located. They can differ in conformation or in bonding."], "states": {"about": "All of these are r²SCAN+rVV10's, unless a key names another method. An atom's number is its place in the cell, and a bonded neighbour is any atom within about 1.3 times the sum of the covalent radii, which at a saddle can be a mere contact. Energies count from the surface before the step, with any arriving gas far away. An imaginary wavenumber is from DFT's curvature along a direction that the optimiser's model gave, so its size is a lower limit. Stiff vibrations are the harmonic ones above 1300 cm⁻¹, of the atoms around the reacting bonds alone. A slab's gap and edges are those of the whole thin slab at its k-points, surface states and underside included, so they aren't the material's own. Where a molecule has no bound empty level, its LUMO is a state of its box. The dipole is the whole cell's, and is positive where its positive end is on top.", "in_order": [{"state": "the surface before the step", "is": "a minimum", "energy_eV": 0.0, "lengths_Å": {"H133–C140": 4.76, "Zn138–O127": 4.35, "O127–H133": 0.96, "Zn138–C140": 1.94}, "bonded_neighbours_Å": {"O127": "H133 0.96, In117 2.29, In108 2.31, In107 2.41", "H133": "O127 0.96", "Zn138": "C140 1.94, O128 1.94, O130 1.95", "C140": "H145 1.09, H144 1.09, C139 1.53, Zn138 1.94"}, "bader_charges_e": {"O127": -1.26, "H133": 0.57, "Zn138": 1.02, "C140": -0.27}, "gap_eV": {"r²SCAN+rVV10": 1.54, "HSE06-D3(BJ)": 2.37}, "band_edges_from_the_vacuum_eV": {"r²SCAN+rVV10": {"highest_filled": -5.84, "lowest_empty": -4.29}, "HSE06-D3(BJ)": {"highest_filled": -6.39, "lowest_empty": -4.02}}, "dipole_e_Å": -0.29}, {"state": "the path's start", "is": "a minimum", "energy_eV": 0.07, "lengths_Å": {"H133–C140": 4.68, "Zn138–O127": 4.21, "O127–H133": 0.96, "Zn138–C140": 1.93}}, {"state": "the saddle", "is": "a saddle", "energy_eV": 1.54, "lengths_Å": {"H133–C140": 1.27, "Zn138–O127": 2.95, "O127–H133": 1.47, "Zn138–C140": 2.11}, "angles_deg": {"O127–H133–C140": 162, "Zn138–C140–H133": 66, "H133–O127–Zn138": 36, "C140–Zn138–O127": 62}, "imaginary_wavenumber_per_cm": 749, "bonded_neighbours_Å": {"O127": "In108 2.22, In117 2.25, In107 2.27", "H133": "C140 1.27", "Zn138": "O128 1.86, O130 1.91, C140 2.11", "C140": "H144 1.09, H145 1.12, H133 1.27, C139 1.53, Zn138 2.11"}, "bader_charges_e": {"O127": -1.27, "H133": 0.34, "Zn138": 1.21, "C140": -0.34}, "gap_eV": {"r²SCAN+rVV10": 1.73, "HSE06-D3(BJ)": 2.7}, "dipole_e_Å": 0.12}, {"state": "intermediate 1", "is": "a minimum", "energy_eV": 1.44, "lengths_Å": {"H133–C140": 1.13, "Zn138–O127": 3.21, "O127–H133": 1.98, "Zn138–C140": 2.26}}, {"state": "the path's end", "is": "a minimum", "energy_eV": 0.98, "lengths_Å": {"H133–C140": 1.1, "Zn138–O127": 1.93, "O127–H133": 2.78, "Zn138–C140": 2.57}, "bonded_neighbours_Å": {"O127": "Zn138 1.93, In108 2.28, In107 2.32, In117 2.46", "H133": "C140 1.10", "Zn138": "O130 1.91, O127 1.93, O128 2.00", "C140": "H144 1.09, H133 1.10, H145 1.10, C139 1.52"}, "bader_charges_e": {"O127": -1.28, "H133": -0.02, "Zn138": 1.25, "C140": -0.01}, "gap_eV": {"r²SCAN+rVV10": 1.69, "HSE06-D3(BJ)": 2.66}, "dipole_e_Å": -0.05}, {"state": "the surface after the step", "is": "a minimum", "lengths_Å": {"Zn138–O127": 1.88}, "stiff_vibrations_per_cm": [3772], "bonded_neighbours_Å": {"O127": "Zn138 1.88, In108 2.28, In107 2.34, In117 2.49", "Zn138": "O130 1.88, O127 1.88, O128 2.04"}, "bader_charges_e": {"O127": -1.27, "Zn138": 1.22}, "gap_eV": {"r²SCAN+rVV10": 1.67, "HSE06-D3(BJ)": 2.65}, "band_edges_from_the_vacuum_eV": {"r²SCAN+rVV10": {"highest_filled": -6.06, "lowest_empty": -4.39}, "HSE06-D3(BJ)": {"highest_filled": -6.72, "lowest_empty": -4.07}}, "dipole_e_Å": -0.36}, {"state": "the leaving gas", "is": "a molecule of C₂H₆", "lengths_Å": {"H133–C140": 1.09}, "bonded_neighbours_Å": {"H133": "C140 1.09", "C140": "H145 1.09, H144 1.09, H133 1.09, C139 1.52"}, "bader_charges_e": {"H133": -0.02, "C140": 0.06}, "homo_lumo_gap_eV": {"r²SCAN+rVV10": 8.37, "HSE06-D3(BJ)": 8.77}}]}, "structures": {"about": "Positions in Å of the reacting groups and the atoms that hold them, with the vacuum along +z. The slab is periodic in its plane, so two bonded atoms may be printed a cell apart. The minima and saddles are r²SCAN+rVV10's.", "the path's start": "In107 -1.68 3.08 14.09; In108 -0.02 -0.04 14.24; In117 1.87 2.94 14.46; O127 0.02 1.96 15.40; O128 -1.61 -1.02 15.30; O130 -4.07 -0.56 16.32; H133 -0.12 1.97 16.35; Zn138 -2.30 -1.14 17.07; C139 -2.95 -0.74 19.86; C140 -1.96 -1.46 18.95; H141 -3.98 -1.02 19.65; H142 -2.77 -0.96 20.92; H143 -2.89 0.35 19.75; H144 -0.93 -1.18 19.20; H145 -2.02 -2.54 19.11", "the saddle": "In107 -1.60 3.05 14.13; In108 0.02 0.03 14.19; In117 1.81 2.91 14.52; O127 -0.04 1.92 15.34; O128 -1.53 -0.95 15.34; O130 -3.81 0.02 16.56; H133 -0.56 1.57 16.67; Zn138 -1.92 0.16 16.78; C139 -1.48 3.04 17.99; C140 -0.90 1.63 17.89; H141 -2.46 3.10 17.52; H142 -1.56 3.39 19.02; H143 -0.84 3.74 17.44; H144 0.11 1.55 18.30; H145 -1.48 0.96 18.57", "the path's end": "In107 -1.63 3.06 14.09; In108 0.01 -0.01 14.07; In117 1.82 2.90 14.53; O127 -0.20 1.81 15.42; O128 -1.52 -0.92 15.27; O130 -3.29 0.51 16.70; H133 0.32 0.79 17.95; Zn138 -1.41 0.71 16.43; C139 -0.81 2.31 19.03; C140 -0.40 0.86 18.78; H141 -1.28 2.76 18.15; H142 -1.52 2.38 19.86; H143 0.06 2.92 19.28; H144 0.10 0.42 19.64; H145 -1.27 0.21 18.60"}, "notes_on_the_results": {"doubts": ["The step draws O130 and O127, which are to hold Zn138, from 4.9 to 3.6 Å apart. Its energies include any strain of that, and may be far lower at a closer pair."]}, "run_times": ["search for the lowest product with the learned potential PET-MAD and D3(BJ), 2 runs (145 to 153 atoms): 583 to 797 s each on 16 vCPUs (AMD EPYC).", "first guesses at the step's saddles with the learned potential PET-MAD and D3(BJ), 2 runs (145 to 153 atoms): 708 to 712 s each on 16 vCPUs (AMD EPYC, Intel Xeon).", "relaxations with a learned potential, and not DFT, 2 runs (137 to 145 atoms): 15 to 49 s each on one shared H100.", "checks of the proposed structures with the learned potential PET-MAD and D3(BJ), 3 runs (145 to 153 atoms): 61 to 129 s each on 8 vCPUs (AMD EPYC, Intel Xeon).", "r²SCAN+rVV10 relaxation in our DFT code, with the learned potential PET-MAD choosing the steps, 11 runs (137 to 145 atoms): 49 to 210 s each on 16 vCPUs (AMD EPYC, Intel Xeon).", "r²SCAN+rVV10 single point in our DFT code, with a search for lower electronic states, 15 runs (137 to 145 atoms): 71 to 373 s each on 16 vCPUs (AMD EPYC, Intel Xeon, Intel Xeon 6975P-C).", "r²SCAN+rVV10 relaxation of a molecule in our DFT code, with the learned potential PET-MAD choosing the steps, 3 runs (8 to 15 atoms): 30 to 55 s each on 8 vCPUs (AMD EPYC, Intel Xeon).", "r²SCAN+rVV10 single point of a molecule in our DFT code, with a search for lower electronic states, 3 runs (8 to 15 atoms): 28 to 53 s each on 8 vCPUs (AMD EPYC, Intel Xeon).", "search for the step's paths with the learned potential PET-MAD and D3(BJ) (145 atoms): 6,099 s on 16 vCPUs (AMD EPYC).", "searches for saddles and their ends with a learned potential, and not DFT, 3 runs (145 atoms): 29 to 377 s each on one shared H100.", "turning groups about their bonds, with no energies: 2 s on 4 vCPUs (AMD EPYC).", "r²SCAN+rVV10 search for saddles and their ends in our DFT code, with the learned potential PET-MAD choosing the steps (145 atoms): 2,768 s on 16 vCPUs (Intel Xeon).", "rev-vdW-DF2 single point in our DFT code, with a search for lower electronic states, 2 runs (137 to 145 atoms): 106 to 161 s each on 16 vCPUs (AMD EPYC, Intel Xeon).", "RPBE single point in our DFT code, with a search for lower electronic states, 2 runs (137 to 145 atoms): 51 to 123 s each on 16 vCPUs (AMD EPYC, Intel Xeon).", "HSE06-D3(BJ) single point in our DFT code, with a search for lower electronic states, 2 runs (137 to 145 atoms): 20 to 21 s each on one H100.", "ωB97M-V single point in our DFT code, with a search for lower electronic states, 2 runs (137 to 145 atoms): 40 to 41 s each on one H100.", "rev-vdW-DF2 single point of a molecule in our DFT code, with a search for lower electronic states (8 atoms): 24 s on 8 vCPUs (Intel Xeon).", "RPBE single point of a molecule in our DFT code, with a search for lower electronic states (8 atoms): 22 s on 8 vCPUs (Intel Xeon).", "HSE06-D3(BJ) single point of a molecule in our DFT code, with a search for lower electronic states (8 atoms): 55 s on 8 vCPUs (Intel Xeon).", "ωB97M-V single point of a molecule in our DFT code, with a search for lower electronic states (8 atoms): 111 s on 8 vCPUs (Intel Xeon).", "rev-vdW-DF2 single points on 3 structures in our DFT code, with a search for lower electronic states (145 atoms): 450 s on 16 vCPUs (Intel Xeon).", "RPBE single points on 3 structures in our DFT code, with a search for lower electronic states (145 atoms): 334 s on 16 vCPUs (Intel Xeon).", "HSE06-D3(BJ) single points on 3 structures in our DFT code, with a search for lower electronic states (145 atoms): 57 s on one H100.", "ωB97M-V single points on 3 structures in our DFT code, with a search for lower electronic states (145 atoms): 109 s on one H100.", "r²SCAN+rVV10 force constants by finite differences in our DFT code, 4 runs (137 to 145 atoms): 827 to 2,641 s each on 16 vCPUs (AMD EPYC, Intel Xeon).", "r²SCAN+rVV10 force constants by finite differences in our DFT code (8 atoms): 196 s on 8 vCPUs (Intel Xeon)."]}